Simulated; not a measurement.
{"reaction": "GaBr3(OMe2) → GaBr3 + Me2O", "what": "Loss of OMe2 from tribromo(dimethyl ether)gallium as a neutral molecule, in the gas", "ligands": {"OMe2": "dimethyl ether"}, "about": "Each species is calculated as one uncharged molecule in vacuum, in its lowest form found, whatever its form in a real solid, liquid or vapour. Molecules are chosen to fill series, and some have never been made.", "series": ["Loss of OMe2 from MBr3(OMe2) as a neutral molecule, in the gas", "Loss of L from GaBr3L as a neutral molecule, in the gas", "Loss of OMe2 from Ga(OMe2)Z3 as a neutral molecule, in the gas"], "method": {"program": "The DFT code, in Gaussian basis sets, with all electrons and scalar relativity (X2C).", "structures": "Shapes, conformers and spins were searched with the learned potential OrbMol-v2. The lowest few of each spin were then relaxed in PBE0-D3(BJ), which also gave the harmonic vibrations. That used x2c-TZVPPall on C and H, and the energies' basis on other atoms.", "energies": "Single points on those structures, each with a search for lower electronic states, in x2c-TZVPPall (quadruple zeta from K on) with added diffuse functions, and with no counterpoise correction. Open shells are unrestricted, and so is a singlet where that lowers it. Each species has the spin that is lowest in ωB97M-V, which is the main method. ωB97M(2) is a double hybrid.", "CCSD(T)": "On restricted Hartree–Fock orbitals, in x2c-TZVPPall, plus MP2's change on going to x2c-QZVPPall with added diffuse functions. Hf to Hg instead have cc-pwCVTZ-PP and cc-pwCVQZ-PP, with core potentials. The valence is correlated, with any shells just under it, and the rest is frozen. It isn't extrapolated to a complete basis.", "thermal_terms": "An ideal gas at 1 bar, of rigid rotors with PBE0-D3(BJ)'s unscaled harmonic vibrations. The entropy of modes under about 100 cm⁻¹ is damped by Grimme's formula. Only one conformer counts, so entropies and free energies of floppy molecules are rough. All the methods share these terms, and the spin–orbit shift.", "charges_and_bond_orders": "Intrinsic charges and spin populations come from the DFT code's own form of intrinsic atomic orbitals, and bond orders are Wiberg–Mayer indices in similar orbitals.", "spin_orbit_coupling": "Only degenerate radicals' first-order lowering is counted, from their PBE0 orbitals, or for a free atom from the DFT code's built-in PBE atom."}, "check_against_measurements": "On 25 measured binding enthalpies of neutral ligands (mostly CO on transition metals, and amines and ethers on group 13), ωB97M-V is off by a mean of 13 kJ/mol (12%), and misses the marks that were set beforehand. Its changes between like molecules are 52% off, and 23 of the 27 clear ones have the right sign. The other methods' mean errors are PBE0-D3(BJ) 14% (a miss), r²SCAN-D4 17% (a miss), ωB97M(2) 27% (a miss), CCSD(T) 9.9% on 18. CCSD(T)'s leaves out 2 cases with a free Cu atom or opposed spins, withheld by a rule made after this check showed that such values can be far off.", "check_of_the_search": "Of 139 random reactions that were searched again, with 2.5 times the effort and other random starts, 0 of 263 species and 2 of 32 saddles came out over 4 kJ/mol lower. The largest fall in a barrier was 41 kJ/mol (13%). The reaction enthalpies moved by a mean of 0.1 kJ/mol (0.04%). That leaves out 1 whose repeat hadn't ended.", "products_less_reactants": {"enthalpy_at_298_K_kJ_per_mol": {"ωB97M-V": 94.4, "PBE0-D3(BJ)": 87.2, "r²SCAN-D4": 90.2, "ωB97M(2)": 97.1, "CCSD(T)": 99.2}, "agreement": "The 5 values agree on its sign. They span 12 kJ/mol, or 13% of ωB97M-V's.", "its_parts_kJ_per_mol": {"ωB97M-V electronic energy": 102.1, "spin–orbit shift": 0.0, "PBE0-D3(BJ) zero-point energy": -7.0, "heating to 298 K": -0.6}, "PBE0-D3(BJ)_entropy_at_298_K_J_per_mol_K": 153, "ωB97M-V_Gibbs_energy_at_1_bar_kJ_per_mol": {"298 K": 49, "500 K": 16, "700 K": -16}, "D3(BJ)_dispersion's_part_of_PBE0's_value_kJ_per_mol": 18.0}, "the_broken_bond_in_PBE0-D3(BJ)": {"ligand": "OMe2", "distances_Å": {"Ga–O": 2.053}, "bond_order": 0.35, "relaxed_force_constant_N_per_m": 90, "ligand's_intrinsic_charge_e": 0.22, "ligand's_Bader_charge_e": 0.07, "electronic_energy_to_part_the_unrelaxed_fragments_kJ_per_mol": 122, "their_relaxation_afterwards_kJ_per_mol": {"the rest": -23, "the ligand": -5}}, "ceilings_on_the_rate": {"method": "A rough ceiling, as no path was searched: the equilibrium constant, times the rate at which the two products would rejoin if every collision of hard spheres 5 Å across did so, and at most kT/h. A barrier to rejoining, a change of spin or the need to line up makes the real rate lower, perhaps by powers of ten. It's the forward rate alone, in the high-pressure limit, so a small molecule at a reactor's pressure can be far slower, and a surface far faster. The rates aren't checked against measurements, and an error of 10 kJ/mol changes one 8-fold at 300 °C. The methods share their entropies, whose error can be tenfold too, and isn't in the spread.", "200 °C": {"log10_of_the_rate_per_s": {"ωB97M-V": 7.5, "PBE0-D3(BJ)": 8.3, "r²SCAN-D4": 8.0, "ωB97M(2)": 7.2, "CCSD(T)": 7.0}, "spread_across_methods_in_powers_of_ten": 1.3, "in_ωB97M-V": {"set_by": "the products' parting", "ΔH_kJ_per_mol": 92, "log10_of_the_prefactor_of_exp(−ΔH/RT)_per_s": 17.7}}, "300 °C": {"log10_of_the_rate_per_s": {"ωB97M-V": 9.3, "PBE0-D3(BJ)": 10.0, "r²SCAN-D4": 9.7, "ωB97M(2)": 9.1, "CCSD(T)": 8.9}, "spread_across_methods_in_powers_of_ten": 1.1, "in_ωB97M-V": {"set_by": "the products' parting", "ΔH_kJ_per_mol": 90, "log10_of_the_prefactor_of_exp(−ΔH/RT)_per_s": 17.5}}, "400 °C": {"log10_of_the_rate_per_s": {"ωB97M-V": 10.6, "PBE0-D3(BJ)": 11.2, "r²SCAN-D4": 10.9, "ωB97M(2)": 10.4, "CCSD(T)": 10.2}, "spread_across_methods_in_powers_of_ten": 0.9, "in_ωB97M-V": {"set_by": "the products' parting", "ΔH_kJ_per_mol": 88, "log10_of_the_prefactor_of_exp(−ΔH/RT)_per_s": 17.5}}}, "species": [{"species": "GaBr3(OMe2)", "name": "tribromo(dimethyl ether)gallium", "formula": "C2H6Br3GaO", "spin": "singlet", "starts_relaxed": {"by the learned potential": 32, "by DFT, until clearly higher": 1}, "in_PBE0-D3(BJ)": {"bonds_to_the_centre": [{"ligand": "Br", "count": 3, "distances_Å": {"Ga–Br": 2.286}, "bond_order": 0.95, "relaxed_force_constant_N_per_m": 193, "ligand's_intrinsic_charge_e": -0.27}, {"ligand": "OMe2", "count": 1, "distances_Å": {"Ga–O": 2.053}, "bond_order": 0.35, "relaxed_force_constant_N_per_m": 90, "ligand's_intrinsic_charge_e": 0.22}], "angles_degrees": {"Br–Ga–Br": [117], "Br–Ga–O": [99, 101]}, "centre's_charge_e": {"intrinsic": 0.61, "Bader": 1.52}, "dipole_moment_D": 5.42, "highest_filled_level_eV": -8.01, "orbital_gap_eV": 6.68, "zero_point_energy_kJ_per_mol": 223.8, "entropy_at_298_K_J_per_mol_K": 466, "strongest_harmonic_infrared_bands_[cm⁻¹,km/mol]": [[320, 68], [330, 59], [920, 94], [1093, 76], [3055, 51]], "atoms_Å": "Ga 0.000 0.000 0.000; Br 1.651 0.424 -1.523; Br -1.305 -1.849 -0.388; Br -1.040 1.807 0.937; C 2.004 -1.773 1.309; O 1.088 -0.711 1.590; C 0.369 -0.926 2.808; H 2.709 -1.851 2.136; H 1.459 -2.711 1.180; H 2.527 -1.512 0.392; H -0.271 -0.061 2.961; H 1.087 -1.012 3.624; H -0.233 -1.833 2.730"}}, {"species": "GaBr3", "name": "gallium tribromide", "formula": "Br3Ga", "spin": "singlet", "starts_relaxed": {"by the learned potential": 16, "by DFT, until clearly higher": 3}, "in_PBE0-D3(BJ)": {"bonds_to_the_centre": [{"ligand": "Br", "count": 3, "distances_Å": {"Ga–Br": 2.251}, "bond_order": 1.05, "relaxed_force_constant_N_per_m": 221, "ligand's_intrinsic_charge_e": -0.2}], "angles_degrees": {"Br–Ga–Br": [120]}, "centre's_charge_e": {"intrinsic": 0.61, "Bader": 1.4}, "dipole_moment_D": 0.0, "highest_filled_level_eV": -8.67, "orbital_gap_eV": 6.29, "zero_point_energy_kJ_per_mol": 7.2, "entropy_at_298_K_J_per_mol_K": 355, "strongest_harmonic_infrared_bands_[cm⁻¹,km/mol]": [[111, 4], [349, 129]], "atoms_Å": "Ga 0.000 0.000 0.000; Br 0.598 -1.378 -1.676; Br -0.030 2.226 -0.329; Br -0.569 -0.849 2.005"}}, {"species": "Me2O", "name": "dimethyl ether", "formula": "C2H6O", "smiles": "COC", "spin": "singlet"}], "run_times": ["search over shapes, conformers and spins, with the learned potential OrbMol-v2, 3 runs (4 to 13 atoms): 13 to 100 s each on 4 vCPUs (AMD EPYC, Intel Xeon).", "PBE0-D3(BJ) relaxations and vibrations, in the DFT code (13 atoms): 374 s on 8 vCPUs (AMD EPYC).", "single points in four functionals, with PBE0's charges and bond orders, in the DFT code (13 atoms): 469 s on 8 vCPUs (Intel Xeon).", "PBE0-D3(BJ) relaxations and vibrations, in the DFT code, 2 runs (4 to 9 atoms): 11 to 244 s each on 4 vCPUs (AMD EPYC).", "single points in four functionals, with PBE0's charges and bond orders, in the DFT code, 2 runs (4 to 9 atoms): 22 to 42 s each on 4 vCPUs (AMD EPYC).", "CCSD(T) in a triple-zeta basis, and MP2 in a quadruple-zeta one, in the DFT code, 2 runs (4 to 13 atoms): 26 to 361 s each on 16 vCPUs (AMD EPYC).", "CCSD(T) in a triple-zeta basis, and MP2 in a quadruple-zeta one, in the DFT code (9 atoms): 9 s on 8 vCPUs (AMD EPYC).", "PBE0-D3(BJ) single points of the two unrelaxed fragments, in the DFT code (4 atoms): 18 s on 4 vCPUs (AMD EPYC)."]}